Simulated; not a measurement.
{"series": "Guests put into the same voids of amorphous Ru₈₀P₂₀, in which only the guest changes", "guest": "Hf", "host": "amorphous Ru₈₀P₂₀", "what": "One extra Hf atom, put in turn into each cell's roomiest void and the roomiest that lies 4.5 Å or more from that, and the lowest way that was found out of the place in which it comes to rest. That can be the site of a host atom, which it has pushed away. These are single hops, often uphill or with neighbours moving too, and not a path across the film.", "method": "Plane-wave PAW DFT in our DFT code, in neutral cells at the host's own lattice, with a Gaussian smearing of 0.1 eV and no vibrational terms. r²SCAN relaxed the atoms to about 0.025 eV/Å, and ran climbing-image elastic bands to 0.06, at the one k-point (¼, ¼, ¼) and without the program's default test that a top has only one unstable direction. Its energies are single points with a search for lower electronic states, on a shifted 2×2×2 mesh, with a smooth cutoff centred on 510 eV, and are extrapolated to no smearing. PBEsol and RPBE have the same structures, scaled to the host's volume in that functional, with no relaxation or search of their own, so a very low barrier can come out negative. They start from r²SCAN's state, or for a foreign guest from V to Ni afresh, with a moment on it.", "search": "The learned potential PET-MAD-S 1.6 let the guest fall, up to six times, to any lower state that it found within 2 Å or behind a barrier under 0.3 eV. It then pulled it in up to 16 directions until it rested in a well 2 Å or more away, and relaxed up to six of those paths. r²SCAN ran up to four of the lowest. From r²SCAN's start, another learned potential then made bands to up to 32 points around the guest, and r²SCAN ran up to three of the lowest. Where r²SCAN met a lower start, both searches proposed again from there, for up to six rounds in all. r²SCAN's lowest band from the last start that moves the guest 1.8 Å or more is given, with any that ends in a well preferred. In 1 of the voids a like guest's result pointed to a much lower path or site, so its path, or its whole structure with this guest in its place, was tried too, with more rounds from any lower start. ", "definitions": "The solution energy is the cell's with the guest, less the host's and that of an atom of the guest's element. Where the host relaxed to a lower state once the guest was taken out, that state is the reference (host_settled_by_eV). The barrier is the path's top over its start, and the top over the element is the sum of those two. Any settling of the glass along the path counts in its top and end. An element's reference is its crystal, relaxed in each functional: hexagonal close-packed Hf. A rate is (kT/h) exp(−barrier/kT), with that prefactor assumed, for a guest that is already at the start. It ignores the hop back, and so is no rate of diffusion. Neighbours lie within 0.45 Å of the sum of the two covalent radii. Charges and volumes are Bader's, and are null where the program warned of unstable basins at or beside the guest, and for Be, whose charges proved erratic. Moments are Hirshfeld's, and in a host that is otherwise no magnet a small one on the cell alone may be an artefact. atoms_near lists those within 3.6 Å of the guest, by their x, y and z from it in Å. band is at the one k-point, and gives each image's distance of the guest from its start in Å, and its energy in eV. Of the other bands, an unfinished one was usually stopped as too high, so its top is no saddle, and one to no well ends under 0.05 eV below its top. band's_warnings are the program's own codes. estimated_change_at_a_relaxed_volume_eV comes from the pressures and the bulk modulus, and isn't included in any value.", "lab_check": "This missed its check. In 16 scored cases in Pd–Cu–Si and Fe–Ni–B glasses, the main method's mean barrier was on average 58% from the measured activation energy of diffusion (as tabulated by Faupel et al., Rev. Mod. Phys., 2003), and too low in all, where our mark was 25%. So these single hops' barriers and rates shouldn't be taken for those of long-range diffusion. Changes between guests in one glass were off by a mean of 0.84 eV, or 95% of their measured size, and 29 of the 45 over 0.3 eV had the right sign. No solution energy was checked.", "known_errors": "Sites differ, so in nitrides and carbides a case's mean solution energy has a standard error of about 0.24 eV (34% of its typical size), and its mean barrier one of 0.23 eV (18%). In other hosts those are 0.16 eV (26%) and 0.18 eV (16%). A missed path leaves a barrier too high, and a missed site leaves a solution energy too high and usually its barrier too low. A settling of the glass that no run exposed counts as binding, and leaves a solution energy too low. The later rounds of the search lowered the first round's top by over 0.1 eV in 161 of 791 voids. In 5% of hops the motion across the top is chiefly the host's, so the barrier of the guest's own step may differ. In 15 cases, a search twice as hard from another seed moved 90 solution energies by a mean of 0.24 eV (31% of their mean size): 22 down and 14 up by over 0.1 eV, and at worst by 2.0. It moved 88 barriers by a mean of 0.29 eV (22% of their mean size): 22 down and 24 up by over 0.1 eV, and at worst by 2.5. It moved those 15 cases' mean barriers by a mean of 0.16 eV (12% of their mean size). Going from the one k-point to the mesh moved 1309 barriers of voids and vacancies by a mean of 0.05 eV (5% of their mean size), and a 3×3×3 mesh then moved 16 voids' barriers by a mean of 0.02 eV (1% of their mean size). VASP's r²SCAN, on the same structures, differed from 23 barriers by a mean of 0.005 eV (0.5% of their mean size). The test of a top's order left 13 voids' barriers unchanged, 12 of them in metallic glasses. Three more, in trial cells of nitrides, gave no comparison, as the repeat found a lower start. No larger cell was tried.", "the_host": {"cells": "3 periodic cells with no surface, chosen from four or five for a low energy and no strong Bragg peak, though so small a cell can be partly ordered or demixed. Learned potentials quenched them from the melt (NEP89, under 1 GPa, at about 2 and 40 K/ps). The learned PET-MAD-S 1.6 annealed each briefly and kept whichever of 500 or more local disturbances, swaps of unlike atoms among them, lowered it, and r²SCAN relaxed it to about zero stress. Such a glass can still settle further, and a deposited film can be more porous, less pure or crystalline.", "atoms_in_a_cell": {"P": 20, "Ru": 80}, "in_r²SCAN_without_spin": {"density_g_cm3": 10.66, "one_cell's_rough_bulk_modulus_GPa": 290, "states_at_the_Fermi_level_per_eV_and_atom": 0.82, "mean_Bader_charges_e": {"P": -0.18, "Ru": 0.04}}}, "over_the_voids": {"solution_energy_eV": {"count": 6, "mean": {"r²SCAN": -1.15, "PBEsol": -1.13, "RPBE": -1.07}, "r²SCAN's_range": [-1.66, -0.44], "r²SCAN's_standard_error": 0.22, "methods'_agreement_beyond_0.05_eV": {"on_each_member's_sign": {"agree": 6, "disagree": 0}, "on_each_pair's_order": {"agree": 11, "disagree": 1, "too_close_to_tell": 3}}}, "barrier_eV": {"count": 6, "mean": {"r²SCAN": 1.97, "PBEsol": 2.08, "RPBE": 1.87}, "r²SCAN's_range": [1.15, 2.62], "r²SCAN's_standard_error": 0.21, "methods'_agreement_beyond_0.05_eV": {"on_each_member's_sign": {"agree": 6, "disagree": 0}, "on_each_pair's_order": {"agree": 13, "disagree": 0, "too_close_to_tell": 2}}}, "top_over_the_element_eV": {"count": 6, "mean": {"r²SCAN": 0.82, "PBEsol": 0.95, "RPBE": 0.81}, "r²SCAN's_range": [0.17, 1.7], "r²SCAN's_standard_error": 0.26, "methods'_agreement_beyond_0.05_eV": {"on_each_member's_sign": {"agree": 5, "disagree": 0, "too_close_to_tell": 1}, "on_each_pair's_order": {"agree": 15, "disagree": 0}}}}, "voids": [{"cell": 1, "took_the_site_of_a_host_atom": "Ru", "solution_energy_eV": {"r²SCAN": -0.92, "PBEsol": -0.5, "RPBE": -0.73}, "barrier_eV": {"r²SCAN": 2.62, "PBEsol": 2.79, "RPBE": 2.45}, "top_over_the_element_eV": {"r²SCAN": 1.7, "PBEsol": 2.29, "RPBE": 1.73}, "end_over_start_eV": {"r²SCAN": 2.01, "PBEsol": 2.11, "RPBE": 1.88}, "log10_of_the_hop's_rate_per_s": {"100 °C": {"r²SCAN": -22.5, "PBEsol": -24.7, "RPBE": -20.2, "spread": 4.5}, "400 °C": {"r²SCAN": -6.4, "PBEsol": -7.7, "RPBE": -5.2, "spread": 2.5}}, "in_r²SCAN": {"start's_distance_from_the_void_Å": 3.0, "at_the_start": {"neighbours": {"P": {"count": 3, "shortest_Å": 2.68, "mean_Å": 2.74}, "Ru": {"count": 11, "shortest_Å": 2.6, "mean_Å": 2.86}}, "charge_e": 1.73, "volume_Å³": 11.5, "moment_μB": 0.0}, "host_atoms_displaced_over_1_Å_at_the_start": {"P": 1, "Ru": 6}, "rise_in_the_cell's_pressure_on_insertion_GPa": 5.4, "estimated_change_at_a_relaxed_volume_eV": {"solution_energy": -0.44, "barrier": -0.45}, "at_the_top": {"neighbours": {"P": {"count": 3, "shortest_Å": 2.63, "mean_Å": 2.83}, "Ru": {"count": 11, "shortest_Å": 2.58, "mean_Å": 2.96}}, "charge_e": 1.72, "volume_Å³": 12.3, "moment_μB": 0.0}, "moving_most_across_the_top": "P, 2.7 Å from the guest", "at_the_end": {"neighbours": {"P": {"count": 2, "shortest_Å": 2.64, "mean_Å": 2.69}, "Ru": {"count": 12, "shortest_Å": 2.59, "mean_Å": 2.95}}, "charge_e": 1.72, "volume_Å³": 12.4, "moment_μB": 0.0}, "jump_Å": 2.8, "neighbours_left_behind": 8, "other_atoms_that_moved_over_1_Å": ["P 2.9", "Ru 1.7", "Ru 1.0", "Ru 1.0"], "band": [[0.0, 0.0], [0.1, 0.2], [0.1, 0.38], [0.3, 0.39], [0.5, 0.78], [0.8, 1.54], [1.5, 2.25], [2.0, 2.72], [2.4, 2.22], [2.7, 2.03], [2.8, 2.08]], "band's_warnings": ["neb_end_point"], "other_bands'_tops_eV": ["2.93", "3.09 (unfinished)", "3.76 (unfinished)", "5.01 (unfinished)", "5.19 (unfinished)"], "moved_with_spin": false, "rise_in_the_cell's_pressure_from_start_to_top_GPa": 2.31}}, {"cell": 1, "took_the_site_of_a_host_atom": "P", "doubts": ["Some of these results are doubtful; see the notes after them."], "solution_energy_eV": {"r²SCAN": -1.66, "PBEsol": -1.63, "RPBE": -1.5}, "barrier_eV": {"r²SCAN": 1.94, "PBEsol": 1.94, "RPBE": 1.8}, "top_over_the_element_eV": {"r²SCAN": 0.28, "PBEsol": 0.31, "RPBE": 0.29}, "end_over_start_eV": {"r²SCAN": 1.61, "PBEsol": 1.76, "RPBE": 1.51}, "log10_of_the_hop's_rate_per_s": {"100 °C": {"r²SCAN": -13.2, "PBEsol": -13.3, "RPBE": -11.4, "spread": 1.9}, "400 °C": {"r²SCAN": -1.3, "PBEsol": -1.4, "RPBE": -0.3, "spread": 1.1}}, "in_r²SCAN": {"start's_distance_from_the_void_Å": 1.3, "at_the_start": {"neighbours": {"P": {"count": 1, "shortest_Å": 2.7, "mean_Å": 2.7}, "Ru": {"count": 13, "shortest_Å": 2.69, "mean_Å": 2.97}}, "charge_e": 1.71, "volume_Å³": 12.3, "moment_μB": 0.0, "atoms_near": "Ru 2.12 0.27 -1.64; P -2.10 0.97 -1.39; Ru -2.57 0.36 0.76; Ru 0.60 -0.45 2.62; Ru 0.81 2.57 -0.49; Ru 0.62 -2.09 -1.70; Ru 1.11 -2.44 0.92; Ru -0.67 1.99 1.99; Ru -1.51 -2.03 1.43; Ru 2.84 -0.34 0.75; Ru -1.16 -0.58 -2.81; Ru 1.90 1.92 1.82; Ru -0.55 2.14 -2.57; Ru -2.15 2.88 -0.05"}, "host_atoms_displaced_over_1_Å_at_the_start": {"P": 2, "Ru": 2}, "rise_in_the_cell's_pressure_on_insertion_GPa": 4.18, "estimated_change_at_a_relaxed_volume_eV": {"solution_energy": -0.26, "barrier": -0.08}, "at_the_top": {"neighbours": {"P": {"count": 2, "shortest_Å": 2.78, "mean_Å": 2.79}, "Ru": {"count": 13, "shortest_Å": 2.56, "mean_Å": 2.94}}, "charge_e": 1.67, "volume_Å³": 11.7, "moment_μB": 0.0, "atoms_near": "Ru 1.17 -1.71 -1.51; Ru 1.58 0.46 2.01; Ru -1.58 -0.32 -2.08; Ru -1.08 0.78 2.32; Ru -0.55 2.34 -1.27; P -1.11 -2.34 -1.00; Ru -2.50 -1.13 0.49; P -0.59 2.57 0.99; Ru 2.75 0.48 -0.58; Ru -0.06 -1.71 2.45; Ru -2.68 1.51 0.02; Ru 0.88 0.96 -2.82; Ru 2.47 -1.79 0.73; Ru 1.71 2.88 0.70; P 1.97 2.56 -1.53"}, "moving_most_across_the_top": "P, 4.1 Å from the guest", "at_the_end": {"neighbours": {"P": {"count": 4, "shortest_Å": 2.84, "mean_Å": 2.98}, "Ru": {"count": 14, "shortest_Å": 2.66, "mean_Å": 3.07}}, "charge_e": 1.78, "volume_Å³": 12.3, "moment_μB": 0.0}, "jump_Å": 2.01, "neighbours_left_behind": 4, "other_atoms_that_moved_over_1_Å": ["P 2.5", "P 2.0", "Ru 2.0", "Ru 1.6", "Ru 1.5", "Ru 1.3", "Ru 1.3", "Ru 1.2", "Ru 1.2", "P 1.1", "Ru 1.0"], "band": [[0.0, 0.0], [0.5, 0.79], [0.8, 1.48], [1.4, 1.45], [1.6, 1.55], [1.6, 1.78], [1.6, 1.52], [1.9, 1.07], [1.8, 1.63], [2.0, 1.73], [2.0, 1.47]], "band_ended_unconverged_with_forces_eV_Å": {"at_its_top": 0.005, "largest": 0.212}, "other_bands'_tops_eV": ["2.40 (unfinished)", "4.24 (unfinished)"], "moved_with_spin": false, "rise_in_the_cell's_pressure_from_start_to_top_GPa": 0.58}, "notes_on_the_results": {"doubts": ["The motion across the top is chiefly that of other atoms, so the barrier of the hopping atom's own step may differ."]}}, {"cell": 2, "solution_energy_eV": {"r²SCAN": -0.64, "PBEsol": -0.68, "RPBE": -0.63}, "barrier_eV": {"r²SCAN": 1.15, "PBEsol": 1.04, "RPBE": 1.07}, "top_over_the_element_eV": {"r²SCAN": 0.51, "PBEsol": 0.37, "RPBE": 0.44}, "end_over_start_eV": {"r²SCAN": 0.78, "PBEsol": 0.86, "RPBE": 0.78}, "log10_of_the_hop's_rate_per_s": {"100 °C": {"r²SCAN": -2.6, "PBEsol": -1.2, "RPBE": -1.6, "spread": 1.4}, "400 °C": {"r²SCAN": 4.5, "PBEsol": 5.3, "RPBE": 5.1, "spread": 0.8}}, "in_r²SCAN": {"start's_distance_from_the_void_Å": 0.9, "at_the_start": {"neighbours": {"P": {"count": 4, "shortest_Å": 2.71, "mean_Å": 2.85}, "Ru": {"count": 11, "shortest_Å": 2.64, "mean_Å": 2.84}}, "charge_e": 1.69, "volume_Å³": 11.3, "moment_μB": 0.0, "atoms_near": "Ru -1.49 0.81 -2.02; Ru -1.29 -0.59 2.23; Ru 1.68 -0.40 2.02; Ru -1.60 -1.83 -1.09; P 1.41 1.88 1.35; Ru 0.25 -2.48 1.09; P -1.89 1.97 0.15; Ru 0.23 2.67 -0.62; P 1.19 1.13 -2.22; Ru 2.30 -1.46 -0.61; Ru 0.52 -0.95 -2.75; Ru 2.74 1.37 -0.42; Ru -3.10 -0.02 0.02; P 0.47 -2.91 -1.21; Ru -0.79 2.28 2.16"}, "host_atoms_displaced_over_1_Å_at_the_start": {"P": 2, "Ru": 4}, "rise_in_the_cell's_pressure_on_insertion_GPa": 3.26, "estimated_change_at_a_relaxed_volume_eV": {"solution_energy": -0.15, "barrier": -0.02}, "at_the_top": {"neighbours": {"P": {"count": 4, "shortest_Å": 2.6, "mean_Å": 2.78}, "Ru": {"count": 11, "shortest_Å": 2.68, "mean_Å": 2.96}}, "charge_e": 1.71, "volume_Å³": 11.9, "moment_μB": 0.0, "atoms_near": "P -1.62 1.88 0.78; P 1.52 1.25 -1.82; Ru -0.97 -0.06 2.50; Ru -1.78 -1.98 -0.48; Ru 0.84 -0.86 -2.44; Ru 0.32 2.68 -0.26; Ru 0.38 -2.29 1.44; Ru 2.47 -1.29 -0.14; P 0.41 -2.66 -0.84; Ru 1.73 -0.23 2.40; P 1.43 2.01 1.77; Ru -1.63 1.74 -2.02; Ru 2.87 1.53 0.06; Ru -3.21 -0.25 0.94; Ru -3.13 -0.17 -1.56"}, "moving_most_across_the_top": "P, 4.4 Å from the guest", "at_the_end": {"neighbours": {"P": {"count": 2, "shortest_Å": 2.51, "mean_Å": 2.58}, "Ru": {"count": 11, "shortest_Å": 2.65, "mean_Å": 2.92}}, "charge_e": 1.69, "volume_Å³": 12.2, "moment_μB": 0.0}, "jump_Å": 2.31, "neighbours_left_behind": 7, "other_atoms_that_moved_over_1_Å": ["Ru 2.3", "P 2.0", "P 1.4", "Ru 1.0"], "band": [[0.0, 0.0], [0.1, 0.52], [0.2, 1.23], [0.5], [0.8, 1.16], [0.9, 1.18], [1.3, 0.91], [1.8, 0.8], [1.9, 1.21], [2.1, 1.15], [2.3, 1.01]], "band's_warnings": ["neb_end_point"], "other_bands'_tops_eV": ["1.31", "4.69 (unfinished)"], "moved_with_spin": false, "rise_in_the_cell's_pressure_from_start_to_top_GPa": 0.22}}, {"cell": 2, "took_the_site_of_a_host_atom": "P", "solution_energy_eV": {"r²SCAN": -0.44, "PBEsol": -0.43, "RPBE": -0.43}, "barrier_eV": {"r²SCAN": 1.92, "PBEsol": 2.12, "RPBE": 1.82}, "top_over_the_element_eV": {"r²SCAN": 1.48, "PBEsol": 1.7, "RPBE": 1.39}, "end_over_start_eV": {"r²SCAN": -0.17, "PBEsol": -0.36, "RPBE": -0.17}, "log10_of_the_hop's_rate_per_s": {"100 °C": {"r²SCAN": -13.1, "PBEsol": -15.8, "RPBE": -11.7, "spread": 4.1}, "400 °C": {"r²SCAN": -1.3, "PBEsol": -2.7, "RPBE": -0.5, "spread": 2.2}}, "in_r²SCAN": {"start's_distance_from_the_void_Å": 2.3, "at_the_start": {"neighbours": {"P": {"count": 2, "shortest_Å": 2.98, "mean_Å": 2.98}, "Ru": {"count": 13, "shortest_Å": 2.7, "mean_Å": 2.96}}, "charge_e": 1.72, "volume_Å³": 12.4, "moment_μB": 0.0, "atoms_near": "Ru 0.08 2.68 0.28; Ru -1.92 -1.67 0.98; Ru -2.41 0.96 0.85; Ru -0.88 -1.91 -1.77; Ru 2.11 1.11 -1.46; Ru 2.61 -1.07 0.14; Ru 2.29 1.04 1.39; Ru -2.42 0.12 -1.62; Ru 0.63 -2.86 0.42; P 1.50 -1.95 -1.68; P 0.40 1.73 2.40; Ru -0.96 0.06 2.94; Ru -0.39 1.92 -2.51; Ru 0.98 -0.36 -3.19; Ru 1.71 -1.62 2.67; P -0.56 -2.17 2.82"}, "host_atoms_displaced_over_1_Å_at_the_start": {"P": 3, "Ru": 7}, "rise_in_the_cell's_pressure_on_insertion_GPa": 4.17, "estimated_change_at_a_relaxed_volume_eV": {"solution_energy": -0.25, "barrier": -0.25}, "at_the_top": {"neighbours": {"P": {"count": 1, "shortest_Å": 2.75, "mean_Å": 2.75}, "Ru": {"count": 11, "shortest_Å": 2.53, "mean_Å": 2.97}}, "charge_e": 1.68, "volume_Å³": 13.3, "moment_μB": 0.0}, "moving_most_across_the_top": "the guest", "at_the_end": {"neighbours": {"P": {"count": 2, "shortest_Å": 2.88, "mean_Å": 2.9}, "Ru": {"count": 11, "shortest_Å": 2.59, "mean_Å": 2.82}}, "charge_e": 1.64, "volume_Å³": 11.7, "moment_μB": 0.0}, "jump_Å": 2.37, "neighbours_left_behind": 9, "other_atoms_that_moved_over_1_Å": ["Ru 2.8", "P 2.4", "Ru 1.9"], "band": [[0.0, 0.0], [0.2, 0.72], [0.3, 0.94], [0.3, 1.28], [1.3, 1.94], [1.8, 1.6], [2.3, 0.74], [2.2, 0.25], [2.2, -0.49], [2.4, -0.2], [2.4, -0.26]], "band's_warnings": ["neb_end_point"], "other_bands'_tops_eV": ["2.25", "5.17 (unfinished)"], "moved_with_spin": false, "rise_in_the_cell's_pressure_from_start_to_top_GPa": 1.72}}, {"cell": 3, "doubts": ["Some of these results are doubtful; see the notes after them."], "solution_energy_eV": {"r²SCAN": -1.64, "PBEsol": -1.93, "RPBE": -1.58}, "barrier_eV": {"r²SCAN": 1.8, "PBEsol": 1.9, "RPBE": 1.73}, "top_over_the_element_eV": {"r²SCAN": 0.17, "PBEsol": -0.03, "RPBE": 0.15}, "end_over_start_eV": {"r²SCAN": 1.76, "PBEsol": 1.74, "RPBE": 1.58}, "log10_of_the_hop's_rate_per_s": {"100 °C": {"r²SCAN": -11.5, "PBEsol": -12.8, "RPBE": -10.5, "spread": 2.3}, "400 °C": {"r²SCAN": -0.4, "PBEsol": -1.1, "RPBE": 0.2, "spread": 1.3}}, "in_r²SCAN": {"start's_distance_from_the_void_Å": 1.2, "at_the_start": {"neighbours": {"P": {"count": 4, "shortest_Å": 2.7, "mean_Å": 2.83}, "Ru": {"count": 13, "shortest_Å": 2.74, "mean_Å": 3.1}}, "charge_e": 1.8, "volume_Å³": 12.6, "moment_μB": 0.0, "atoms_near": "P 0.00 2.58 -0.81; Ru 2.13 -0.20 1.72; Ru -0.37 -2.47 -1.15; P -2.02 -0.16 1.89; Ru -2.13 1.73 -0.54; Ru 1.24 2.32 1.19; P 0.39 -0.71 -2.78; Ru -0.08 0.39 2.89; P 1.47 -2.52 0.34; Ru -1.89 -0.53 -2.31; Ru 2.20 -1.43 -1.53; Ru -1.87 -2.29 1.06; Ru 0.46 -2.15 2.41; Ru -0.09 1.59 -2.98; Ru 3.32 0.61 -0.51; Ru -3.41 -0.55 -0.26; Ru -1.45 2.63 1.88"}, "host_atoms_displaced_over_1_Å_at_the_start": {"P": 3, "Ru": 9}, "rise_in_the_cell's_pressure_on_insertion_GPa": 2.97, "estimated_change_at_a_relaxed_volume_eV": {"solution_energy": -0.13, "barrier": -0.03}, "at_the_top": {"neighbours": {"P": {"count": 4, "shortest_Å": 2.63, "mean_Å": 2.92}, "Ru": {"count": 11, "shortest_Å": 2.51, "mean_Å": 2.95}}, "charge_e": 1.72, "volume_Å³": 12.2, "moment_μB": 0.0, "atoms_near": "Ru -1.30 -1.97 0.85; P -0.95 2.44 0.21; Ru -0.84 1.58 -2.01; Ru 2.70 0.09 0.21; Ru 1.49 0.23 -2.28; Ru 1.16 -0.53 2.43; Ru 1.34 2.52 -0.44; P -0.77 -0.66 -2.75; P 0.84 -2.71 0.75; Ru 0.32 2.09 2.11; Ru -2.55 -0.88 -1.33; P -2.64 -0.19 1.78; Ru 2.17 -2.13 -1.11; Ru -3.05 1.47 0.25; P 2.54 1.83 1.66; Ru -1.14 0.07 3.37"}, "moving_most_across_the_top": "Ru, 2.5 Å from the guest", "at_the_end": {"neighbours": {"P": {"count": 2, "shortest_Å": 2.54, "mean_Å": 2.56}, "Ru": {"count": 11, "shortest_Å": 2.7, "mean_Å": 3.01}}, "charge_e": 1.72, "volume_Å³": 13.0, "moment_μB": 0.0}, "jump_Å": 1.99, "neighbours_left_behind": 9, "other_atoms_that_moved_over_1_Å": ["Ru 3.0", "Ru 1.5", "P 1.1"], "band": [[0.0, 0.0], [0.2, 0.05], [0.7, 0.73], [1.2, 1.83], [1.4, 1.36], [2.1, 1.64], [2.0, 1.48], [1.9, 1.05], [2.0, 0.26], [1.9, 0.9], [2.0, 1.65]], "band's_warnings": ["neb_end_point"], "other_bands'_tops_eV": ["2.75 (unfinished)", "3.00 (unfinished)", "3.84 (unfinished)"], "moved_with_spin": false, "rise_in_the_cell's_pressure_from_start_to_top_GPa": 0.35}, "notes_on_the_results": {"doubts": ["The end lies under 0.05 eV below the top, on the band or in the single points, so the guest may fall straight back."]}}, {"cell": 3, "took_the_site_of_a_host_atom": "P", "solution_energy_eV": {"r²SCAN": -1.6, "PBEsol": -1.62, "RPBE": -1.53}, "barrier_eV": {"r²SCAN": 2.41, "PBEsol": 2.7, "RPBE": 2.36}, "top_over_the_element_eV": {"r²SCAN": 0.81, "PBEsol": 1.08, "RPBE": 0.83}, "end_over_start_eV": {"r²SCAN": 2.16, "PBEsol": 2.45, "RPBE": 2.18}, "log10_of_the_hop's_rate_per_s": {"100 °C": {"r²SCAN": -19.6, "PBEsol": -23.6, "RPBE": -19.0, "spread": 4.6}, "400 °C": {"r²SCAN": -4.9, "PBEsol": -7.1, "RPBE": -4.5, "spread": 2.6}}, "in_r²SCAN": {"start's_distance_from_the_void_Å": 2.6, "at_the_start": {"neighbours": {"P": {"count": 2, "shortest_Å": 3.01, "mean_Å": 3.06}, "Ru": {"count": 13, "shortest_Å": 2.66, "mean_Å": 2.95}}, "charge_e": 1.75, "volume_Å³": 12.5, "moment_μB": 0.0, "atoms_near": "Ru -0.39 -1.89 1.82; Ru -0.83 -2.45 -0.77; Ru 2.13 1.63 0.61; Ru -0.07 2.65 -0.84; Ru -0.01 -0.90 -2.73; Ru -2.23 1.73 0.62; Ru 1.80 -2.05 -1.09; Ru -1.54 0.23 2.53; Ru 1.97 0.98 -2.05; Ru -2.49 -0.45 -1.63; P 2.99 -0.37 -0.08; Ru -0.02 2.33 1.98; P -1.82 1.68 -1.89; Ru 0.88 -0.05 3.16; Ru 2.33 -1.87 1.59"}, "host_atoms_displaced_over_1_Å_at_the_start": {"P": 1, "Ru": 3}, "rise_in_the_cell's_pressure_on_insertion_GPa": 3.54, "estimated_change_at_a_relaxed_volume_eV": {"solution_energy": -0.18, "barrier": -0.24}, "at_the_top": {"neighbours": {"P": {"count": 3, "shortest_Å": 2.92, "mean_Å": 3.01}, "Ru": {"count": 12, "shortest_Å": 2.56, "mean_Å": 3.08}}, "charge_e": 1.74, "volume_Å³": 13.7, "moment_μB": 0.0, "atoms_near": "Ru 2.47 -0.48 -0.44; Ru -2.53 0.89 0.11; Ru -2.02 -1.00 1.75; Ru -2.31 -1.39 -1.00; Ru -0.56 2.06 -1.95; P 2.13 -0.81 1.82; P 1.73 1.72 -1.75; Ru -0.99 1.37 2.48; Ru 0.18 -1.66 2.61; P -1.79 0.30 -2.53; Ru 1.35 -0.11 -2.90; Ru -1.02 -3.08 0.75; Ru 2.56 1.44 1.64; Ru 1.29 3.24 -0.04; Ru 1.20 -2.83 -1.82"}, "moving_most_across_the_top": "the guest", "at_the_end": {"neighbours": {"P": {"count": 3, "shortest_Å": 2.83, "mean_Å": 2.9}, "Ru": {"count": 9, "shortest_Å": 2.63, "mean_Å": 2.91}}, "charge_e": 1.75, "volume_Å³": 13.4, "moment_μB": 0.0}, "jump_Å": 2.23, "neighbours_left_behind": 8, "other_atoms_that_moved_over_1_Å": ["Ru 1.8", "Ru 1.6", "P 1.2", "P 1.2", "Ru 1.2", "Ru 1.0"], "band": [[0.0, 0.0], [0.0, 0.09], [0.3, 0.48], [0.4, 0.32], [0.6, 0.86], [0.6, 1.43], [0.7, 1.81], [0.8, 2.07], [0.9, 2.12], [1.6, 2.44], [2.2, 2.17]], "other_bands'_tops_eV": ["3.15", "3.45 (unfinished)", "3.94 (unfinished)", "5.63 (unfinished)"], "moved_with_spin": false, "rise_in_the_cell's_pressure_from_start_to_top_GPa": 1.81}}], "run_times": ["a search for paths on the learned potential PET-MAD-S 1.6 (101 atoms): 7,597 s on 16 vCPUs (AMD EPYC).", "r²SCAN relaxations and elastic bands in our DFT code, for a guest in a void, 17 runs (101 atoms): 27 to 170 s each on one H100.", "searches for saddles and their ends with a learned potential, and not DFT, 7 runs (101 atoms): 18 to 150 s each on one shared H100.", "searches for lower electronic states, and single points in r²SCAN, PBEsol and RPBE, in our DFT code, 7 runs (100 to 101 atoms): 36 to 103 s each on one H100.", "a search for paths on the learned potential PET-MAD-S 1.6, 3 runs (101 atoms): 1,750 to 3,192 s each on 4 vCPUs (AMD EPYC).", "r²SCAN relaxation of an element's crystal in our DFT code (2 atoms): 15 s on 8 vCPUs (AMD EPYC).", "PBEsol relaxation of an element's crystal in our DFT code (2 atoms): 10 s on 8 vCPUs (AMD EPYC).", "RPBE relaxation of an element's crystal in our DFT code (2 atoms): 11 s on 8 vCPUs (AMD EPYC).", "searches for lower electronic states, and single points in r²SCAN, PBEsol and RPBE, in our DFT code, 2 runs (100 atoms): 35 to 36 s each on one H200."]}